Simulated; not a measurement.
{"formula": "ZnSe", "space_group": "F-43m", "property": "a dopant's or impurity's charge states, levels and formation energy", "of": {"defect": "Cd on Zn's site"}, "series": ["Guests on Zn's site in ZnSe (F-43m)", "Cd on Zn's site in different crystals"], "results": {"r²SCAN": {"method": {"name": "r²SCAN supercell at one k-point, searched from several starting structures in PBEsol, corrected for its size, and set against HSE06's band edges, with the energies of the states that are stable or nearly so from a larger supercell of 128 atoms", "program": "VASP 6.6.1 for the supercells and the alignment of the band edges, and our DFT code for the host's permittivities, gap in HSE06 and competing phases, with our own scripts for the search, the relaxations and the size correction", "known_error": "As it's run here, against 16 measured levels of s and p elements on a site (12 in Si or Ge), this method was 0.09 eV off on average, or 7% of the gap (34% at worst), where guessing mid-gap is 31% off. That passed our mark. It gave no value for 2 more. The tests of the method as it's run here weren't blind: the calculation, and our rules for which values count, were refined after results on those cases had been seen, though nothing was fitted to them. Formation energies were checked only for 8 interstitial 3d metals in Si, and were 0.43 eV (16%) from measured ones on average, and mostly too low.", "formation_energies": "They are VASP's, all lowered by 0.01 eV, which is our DFT code's difference from it on single points at a charge of 0, each with its own elements. That is because VASP's PAW files here are lighter."}, "values": {"host_band_gap_in_HSE06_eV": 2.42, "stable_charges": [0], "transition_levels": [], "formation_energy_with_fermi_level_at_valence_band_top_eV": {"0": 0.14}, "formation_energy_with_fermi_level_in_mid_gap_eV": 0.14, "growth_for_these_energies": {"favours_the_defect": "most", "chemical_potentials_from_elements_at_0_K_eV": {"Cd": -1.53, "Zn": -1.7}, "in_equilibrium_with": ["solid CdSe from the Materials Project"]}}, "bader_charges": {"method": "Bader's partition of r²SCAN's density in our DFT code, on VASP's structures and spins, in units of e. They are usually much smaller than formal charges.", "by_the_cell's_charge": {"0": {"guest": 0.79, "atom_that_it_replaces": 0.84, "nearest_neighbours": [{"element": "Se", "count": 4, "mean_charge": -0.83, "in_the_perfect_crystal": -0.84}]}}}, "second_code": {"method": "Our DFT code repeated the stable states in r²SCAN as single points on VASP's structures and spins, with its own PAW files and its own energies of the elements. It then searched each for a lower electronic state, with the spin free and the atoms held. The structures, the band edges, any change in a larger supercell and any hydrogen-like estimate are taken from the first calculation, so those aren't checked.", "formation_energy_from_the_elements_in_mid_gap": {"VASP_eV": 0.33, "dft_eV": 0.31, "difference_as_percent": -4.3}, "search_by_charge": {"0": "It found no state more than 0.05 eV lower."}}}, "HSE06": {"method": {"name": "HSE06 supercell at one k-point, with the atoms relaxed from where r²SCAN left them after a search in PBEsol, and corrected for its size, with r²SCAN's changes of energy in a larger supercell of 128 atoms", "program": "Our DFT code, after the semilocal runs in VASP 6.6.1, with our own scripts for the search, the relaxations and the size correction", "known_error": "As it's run here, against 18 measured levels of s and p elements on a site (13 in Si or Ge), this method was 0.08 eV off on average, or 9% of the gap (36% at worst), and mostly too high, where guessing mid-gap is 32% off. That passed our mark. The tests of the method as it's run here weren't blind: the calculation, and our rules for which values count, were refined after results on those cases had been seen, though nothing was fitted to them."}, "values": {"host_band_gap_eV": 2.42, "stable_charges": [0], "transition_levels": []}}, "DD-RSH-CAM": {"method": {"name": "DD-RSH-CAM supercell at one k-point, with the atoms relaxed from where r²SCAN left them after a search in PBEsol, and corrected for its size, with r²SCAN's changes of energy in a larger supercell of 128 atoms", "program": "Our DFT code, after the semilocal runs in VASP 6.6.1, with our own scripts for the search, the relaxations and the size correction", "known_error": "As it's run here, against 16 measured levels of s and p elements on a site (13 in Si or Ge), this method was 0.10 eV off on average, or 10% of the gap (42% at worst), and mostly too high, where guessing mid-gap is 31% off. That passed our mark. It gave no value for 2 more. The tests of the method as it's run here weren't blind: the calculation, and our rules for which values count, were refined after results on those cases had been seen, though nothing was fitted to them."}, "values": {"host_band_gap_eV": 3.08, "stable_charges": [0], "transition_levels": []}}}, "agreement": "The functionals r²SCAN, HSE06 and DD-RSH-CAM agree that this defect stays neutral, with no donor or acceptor level. These results aren't independent: the hybrids start from r²SCAN's structures and spins, or from each other's, and try no other charge, and r²SCAN takes HSE06's band edges.", "formation_energy_from_the_elements_in_mid_gap": {"about": "The guest comes from its element at 0 K, and any atom that it replaces returns to its own, so no compound limits their chemical potentials. The Fermi level is in the middle of HSE06's gap, and each method has its own lowest charge there. The elements have r²SCAN's structures and magnetic orders in each method, but for weak moments and moves worth under 0.05 eV, and any change that r²SCAN found in a larger supercell is added in each. Unless it's noted otherwise, the r²SCAN and rev-vdW-DF2 values are VASP's, shifted by our DFT code's difference from it on single points in r²SCAN. The HSE06 value comes from the same code and supercells as its levels, with no dispersion forces. The rev-vdW-DF2 value comes from single points in VASP on r²SCAN's structures and spins, at each charge within 0.5 eV of the lowest in r²SCAN. HSE06's and rev-vdW-DF2's formation energies haven't been checked against measurements.", "r²SCAN": {"program": "VASP, shifted towards our DFT code", "charge": 0, "energy_eV": 0.31}, "HSE06": {"program": "our DFT code", "charge": 0, "energy_eV": 0.44, "by_charge_with_fermi_level_at_valence_band_top_eV": {"0": 0.44}}, "rev-vdW-DF2": {"program": "VASP, shifted towards our DFT code", "charge": 0, "energy_eV": 0.41}, "agreement": {"on_the_sign": "they agree", "spread_eV": 0.13, "spread_as_percent_of_the_mean_size": 34}}, "explaining_quantities": {"about": "These are for the first supercell, and the charges that came out stable, except those whose energy is only an estimate. Each functional relaxes from the last one's structure, and stops once it's predicted to gain under 8 meV more (16 in r²SCAN, after its first step), so distances may be a few hundredths of an Å off its own minimum, or still the last one's. One k-point can split bonds that should be equal, by as much as 6% for a soft centre in a narrow gap, and so a splitting of that size doesn't show a real distortion. A guest's move off its site may be false too. Orbitals are Kohn–Sham ones at the supercell's one k-point, which misses the band edges, and count from that functional's own valence-band top with no correction for the cell's charge, so they aren't transition levels. The nearest atoms needn't all be bonded.", "host_band_edges_on_r²SCAN's_structure_with_the_mean_potentials_aligned": {"r²SCAN": {"valence_band_top_eV": 0.0, "conduction_band_bottom_eV": 1.86}, "HSE06": {"valence_band_top_eV": -0.34, "conduction_band_bottom_eV": 2.08}}, "host_static_permittivity_in_r²SCAN_principal_values": [9.5, 9.5, 9.5], "r²SCAN": {"moments_and_shares": "within VASP's atomic spheres", "nearest_atoms_of_the_replaced_atom_Å": {"Se": [2.45, 2.45, 2.46, 2.46]}, "by_charge": {"0": {"no_atom_moved_in_this_functional": true, "nearest_atoms_Å": {"Se": [2.59, 2.59, 2.6, 2.61]}, "guest_off_its_site_Å": 0.04, "largest_move_of_a_host_atom_Å": 0.17, "the_cell's_moment_μB": 0, "highest_filled_orbital": {"eV": -0.05, "percent_on_the_guest": 1}, "lowest_empty_orbital": {"eV": 2.92, "percent_on_the_guest": 1}}}}, "HSE06": {"moments_and_shares": "Hirshfeld's and Voronoi's, in our DFT code", "nearest_atoms_of_the_replaced_atom_Å": {"Se": [2.45, 2.45, 2.46, 2.46]}, "by_charge": {"0": {"no_atom_moved_in_this_functional": true, "nearest_atoms_Å": {"Se": [2.59, 2.59, 2.6, 2.61]}, "guest_off_its_site_Å": 0.04, "largest_move_of_a_host_atom_Å": 0.17, "the_cell's_moment_μB": 0, "highest_filled_orbital": {"eV": -0.09, "percent_on_the_guest": 1}, "lowest_empty_orbital": {"eV": 3.54, "percent_on_the_guest": 2}}}}, "DD-RSH-CAM": {"moments_and_shares": "Hirshfeld's and Voronoi's, in our DFT code", "nearest_atoms_of_the_replaced_atom_Å": {"Se": [2.45, 2.45, 2.46, 2.46]}, "by_charge": {"0": {"nearest_atoms_Å": {"Se": [2.57, 2.57, 2.58, 2.58]}, "guest_off_its_site_Å": 0.04, "largest_move_of_a_host_atom_Å": 0.14, "the_cell's_moment_μB": 0, "highest_filled_orbital": {"eV": -0.09, "percent_on_the_guest": 1}, "lowest_empty_orbital": {"eV": 4.19, "percent_on_the_guest": 2}}}}}, "structure": {"host": {"relaxed_in": "r²SCAN", "relaxed_by": "our DFT code", "cell": {"a": 5.667}, "sites": [["Zn", "4a", 0, 0, 0], ["Se", "4c", 0.25, 0.25, 0.25]], "starting_structure": "a measured one from the Crystallography Open Database"}, "defect_in_r²SCAN": {"supercell_vectors_Å": [[-8.5, 0.0, 8.5], [0.0, 8.5, 8.5], [-8.5, 8.5, 0.0]], "the_16_nearest_atoms_from_the_guest_by_charge_Å": {"0": [["Se", -1.51, 1.47, -1.51], ["Se", 1.52, 1.46, 1.51], ["Se", 1.49, -1.53, -1.48], ["Se", -1.48, -1.54, 1.49], ["Zn", -2.85, 2.82, 0.01], ["Zn", 0.0, 2.82, 2.86], ["Zn", 0.01, 2.82, -2.86], ["Zn", 2.86, 2.82, 0.0], ["Zn", -2.84, -0.04, 2.85], ["Zn", 2.86, -0.04, -2.85], ["Zn", -2.85, -0.05, -2.85], ["Zn", 2.86, -0.05, 2.86], ["Zn", -2.84, -2.89, 0.0], ["Zn", 0.0, -2.89, -2.85], ["Zn", 0.02, -2.89, 2.85], ["Zn", 2.86, -2.89, 0.01]]}}}, "notes": {"on all the methods": ["Charges from +2 to −2 were calculated, in a supercell of 54 atoms whose images lie 12.0 Å apart. There, at one mean-value k-point, away from Γ, VASP relaxed 21 defect structures with PBEsol, and then, with r²SCAN, the best at each charge that the defect held. A relaxation stops, often at its first step in the second functional, once it is predicted to gain under 4 meV more in the first or 8 meV in the second (16 after its first step), and that gain is counted. One that runs out of steps may have up to 50 meV left. The size correction (after Kumagai and Oba) uses a static permittivity of 9.5. Of the structures in PBEsol, 4 began from random distortions, at a charge of 0. Where PBEsol left other forms near the best there, the lowest few were relaxed in r²SCAN too. Last, one in PBEsol began from the best structure of a nearby charge. That stage found no clearly lower state that is counted.", "An electron that might trap itself beside it wasn't sought.", "Only the nearest neighbours are listed, so longer bonds may be left out.", "Every value leaves out spin–orbit coupling, which in r²SCAN narrows the host's gap by 0.12 eV (7%).", "The host was relaxed with its symmetry kept. On a coarser k-mesh that both codes took, VASP's gap with the supercell's PAW files differs from our DFT code's in HSE06 by −0.020 eV (−0.8%), and in DD-RSH-CAM by −0.033 eV (−1.1%).", "DD-RSH-CAM's share of exact exchange comes from the electronic permittivity in r²SCAN, and wasn't made self-consistent. Fitted to the screening in the random-phase approximation on r²SCAN's bands, its inverse range is 1.23 Å⁻¹.", "The search can still miss a lower structure. In 91 settled defects of a random sample, twelve further random starting structures at each charge that they held lowered the least energy at some Fermi level by over 0.1 eV in 11, in r²SCAN's first supercell. The median of those falls was 0.4 eV (17% of the gap), and the largest 1.9 eV. Counting unstable charges too, 27 of 424 states fell by over 0.1 eV. This record's values include no such further random structures.", "To scale any error here, 0.1 eV is 4.1% of this crystal's gap in HSE06. The tests and other runs of ours that the methods' notes cite mostly used earlier builds of the programs."], "on r²SCAN": ["Aligned by the mean electrostatic potential, HSE06's valence-band top lies 0.34 eV below r²SCAN's, and its conduction-band bottom 0.22 eV above r²SCAN's, whose gap is 1.86 eV with the supercell's settings. Unless it is said below, a deep level stays put while those edges move, so its depth changes by that edge's shift.", "With r²SCAN, VASP also relaxed the states that are stable or nearly so in a larger supercell, of 128 atoms whose images lie 16.0 Å apart, and corrected them likewise. That changed their energies by −0.03 eV at 0. The results include those changes, while the structures are the first cell's. Any other charge takes the change of the nearest one that was repeated. Counting from the valence-band top, the first cell alone gave no level in the gap.", "The defect is neutral at every Fermi level, with no level in the gap.", "At a charge of 0, it has 4 Se at 2.60 Å, where Zn had 4 Se at 2.45 Å.", "With the Fermi level at the valence-band top, the formation energy is 1.66 eV at a charge of +2. By these runs that charge is never stable, and in a larger cell the defect may not keep it.", "HSE06 often makes so wide a gap too narrow, by a few tenths of an eV or, in the widest, by over 2 eV, so levels may lie further from one edge or both than is given, and one just inside the true gap may be missed. The edges' error also passes into the formation energies of charged states, and of those with a shallow or localised carrier.", "The chemical potentials rest on energies at 0 K in r²SCAN, by our DFT code, of the elements, the host and any competing phases, each relaxed within its symmetry and searched for lower magnetic states in small cells. Those phases were picked from lists of known and predicted crystals by earlier calculations and learned potentials' estimates, so one may have been missed. Unmeasured cells that seem to be only the host with a little of the guest weren't counted.", "The formation energy depends only on the difference between the two chemical potentials, and other pairs may give the same."], "on HSE06": ["Our DFT code then relaxed the perfect cell and two of the defect's structures in HSE06, on the same lattice. The perfect cell's atoms hardly moved. The valence-band top is the perfect cell's highest level, moved by HSE06's step from its k-point to the true top, and the gap of 2.4 eV is HSE06's by our DFT code.", "At each structure's end our DFT code searched for a lower electronic state, with the net spin free. The atoms were held in that search, so it can miss a state that is lower only once they have moved. For the states that count it found none more than 0.03 eV lower.", "With r²SCAN, VASP also relaxed the states that are stable or nearly so in a larger supercell, of 128 atoms whose images lie 16.0 Å apart, and corrected them likewise. That changed their energies by −0.03 eV at 0. HSE06 wasn't run in that cell, and its energies at those charges are given the same changes. Any other charge takes the change of the nearest one that was repeated.", "The defect is neutral at every Fermi level, with no level found in the gap. No positive state was found to be stable in the gap. No negative state was found to be stable in the gap.", "Counting from the valence-band top, the study from r²SCAN's energies, in the same gap, has no level in the gap.", "At a charge of 0, it has 4 Se at 2.60 Å, where Zn had 4 Se at 2.45 Å.", "The defect's own relaxation in HSE06 gained 0.01 eV at +2 and 0.00 eV at 0.", "HSE06 often makes so wide a gap too narrow, by a few tenths of an eV or, in the widest, by over 2 eV, so levels may lie further from one edge or both than is given, and one just inside the true gap may be missed."], "on DD-RSH-CAM": ["Our DFT code then relaxed the perfect cell and two of the defect's structures in DD-RSH-CAM, on the same lattice. The perfect cell's atoms hardly moved. The valence-band top is the perfect cell's highest level, moved by DD-RSH-CAM's step from its k-point to the true top, and the gap of 3.1 eV is DD-RSH-CAM's by our DFT code. DD-RSH-CAM's share of exact exchange falls from 100% at short range to 16% at long range, which is the inverse of the crystal's electronic permittivity, and is half way between at 0.4 Å.", "At each structure's end our DFT code searched for a lower electronic state, with the net spin free. The atoms were held in that search, so it can miss a state that is lower only once they have moved. For the states that count it found none more than 0.03 eV lower.", "With r²SCAN, VASP also relaxed the states that are stable or nearly so in a larger supercell, of 128 atoms whose images lie 16.0 Å apart, and corrected them likewise. That changed their energies by −0.03 eV at 0. DD-RSH-CAM wasn't run in that cell, and its energies at those charges are given the same changes. Any other charge takes the change of the nearest one that was repeated.", "The defect is neutral at every Fermi level, with no level found in the gap. No positive state was found to be stable in the gap (though the crossing (+2/0) lies only 0.43 eV inside the valence band). No negative state was found to be stable in the gap.", "Counting from the valence-band top, the study from r²SCAN's energies, in HSE06's gap of 2.4 eV, has no level in the gap.", "At a charge of 0, it has 4 Se at 2.57 Å, where Zn had 4 Se at 2.45 Å.", "The defect's own relaxation in DD-RSH-CAM gained 0.04 eV at +2 and 0.00 eV at 0."]}, "run_times": ["HSE06 single point, with a search for lower states, in our DFT code (54 atoms): 165 s on 8 vCPUs (AMD EPYC).", "HSE06 relaxation, with a search for lower states, in our DFT code, 3 runs (54 atoms): 67 to 214 s each on 8 vCPUs (AMD EPYC, Intel Xeon).", "HSE06 band edges of the host in our DFT code (2 atoms): 4 s on 16 vCPUs (AMD EPYC).", "DD-RSH-CAM single point, with a search for lower states, in our DFT code (54 atoms): 207 s on 8 vCPUs (AMD EPYC).", "DD-RSH-CAM relaxation, with a search for lower states, in our DFT code, 3 runs (54 atoms): 143 to 568 s each on 8 vCPUs (AMD EPYC, Intel Xeon).", "DD-RSH-CAM band edges of the host in our DFT code (2 atoms): 8 s on 16 vCPUs (AMD EPYC).", "HSE06 single point of a reference in our DFT code, 2 runs (2 atoms): 15 to 17 s each on 8 vCPUs (AMD EPYC).", "r²SCAN single point, with a search for lower states, in our DFT code, 2 runs (54 atoms): 35 to 125 s each on 8 vCPUs (AMD EPYC, Intel Xeon).", "r²SCAN single point of a reference in our DFT code, 2 runs (2 atoms): 4 to 8 s each on 8 vCPUs (AMD EPYC, Intel Xeon)."]}